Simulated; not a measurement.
{"formula": "Co2Pd9Au", "space_group": "P4/mmm", "property": "relaxed structure and formation energy", "method": {"name": "r²SCAN", "program": "dft", "known_error": "On magnetic metals in our tests, it missed measured formation enthalpies by 0.08 eV per atom and volumes by 2% on average. Its competing phases and elements may have used any of our builds. Put on one zero, their energies agreed within 0.13 meV per atom in nine of ten, but about one magnetic run in fifty ended in another state."}, "notes": ["A learned potential took the relaxation's first steps, and DFT finished it. No distortion of lower symmetry was looked for, except any that an order of spins or orbitals brings, so the crystal may be unstable against one.", "The values with spin–orbit coupling rest on a further run, with no atom moved and the spins started along c. All the others leave it out.", "The hull is built from a list of measured and predicted phases of these elements, in the same method. Most of those were relaxed by a learned potential and then loosely by DFT, which in a few left the potential's cell as it was.", "In our tests the cohesive energies of 22 transition metals missed by 0.4 eV per atom on average, and a compound carries its elements' errors in proportion.", "The states at the Fermi level are averaged over about 0.1 eV.", "A label such as Pd1 counts that element's sites, in the structure's order.", "The formation energy is relative to ferromagnetic fcc Co (lower in r²SCAN than its usual form), fcc Pd (ferromagnetic in r²SCAN, unlike the real metal; the moments lower that metal by about 10 meV per Pd atom) and fcc Au.", "Our list of phases has no other structure of this formula, so none was compared.", "r²SCAN puts the magnetic metals Cr, Fe and Co too low in energy beside many of their compounds, so one that has been made can seem unstable, most of all where that element is among its competing phases. In our tests, the formation energies of CoSb, Co₂P, Zr₂Co, HfCo₂, FeGe, FeSi and Cr₃Si lay about 0.1 to 0.2 eV per atom above measured ones, but those of Pt's alloys with Cr or Fe (CrPt₃, FePt, FePt₃ and Fe₃Pt) lay about as far below.", "r²SCAN can give a metal moments that are too large, or that the real one lacks, and can choose the wrong order."], "values": {"formation_energy_eV_per_atom": -0.018, "energy_above_hull_meV_per_atom": 19, "cohesive_energy_eV_per_atom": 4.17, "band_gap_eV": 0.0, "states_at_fermi_level_per_eV_per_atom": 0.92, "unenhanced_sommerfeld_coefficient_mJ_per_K2_per_mol_of_atoms": 2.18, "density_g_per_cm3": 11.98, "volume_Å3_per_atom": 14.7, "magnetic_order": "ferromagnetic", "kind_of_order_is_decided_in_this_method": true, "net_moment_μB_per_formula_unit": 7.26, "formation_energy_with_spin_orbit_eV_per_atom": -0.019, "band_gap_with_spin_orbit_eV": 0.0, "states_at_fermi_level_with_spin_orbit_per_eV_per_atom": 0.92, "dimensions_of_bonding": 3, "is_polar": false, "nearest_neighbours_Å": {"Co–Pd": 2.67, "Pd–Pd": 2.71, "Pd–Au": 2.74}, "neighbours": {"Co": "12 Pd (4 at 2.67, 4 at 2.74 and 4 at 2.76 Å) [cuboctahedron]", "Pd1": "4 Au at 2.74 Å and 8 Pd at 2.84 Å [cuboctahedron]", "Pd2": "8 Pd (4 at 2.71 and 4 at 2.74 Å) and 4 Co at 2.76 Å [cuboctahedron]", "Pd3": "8 Pd (4 at 2.71 and 4 at 2.72 Å) and 4 Co at 2.74 Å [cuboctahedron]", "Pd4": "2 Co at 2.67 Å, 8 Pd (2 at 2.72, 4 at 2.74 and 2 at 2.84 Å) and 2 Au at 2.84 Å [cuboctahedron]", "Au": "12 Pd (4 at 2.74 and 8 at 2.84 Å) [cuboctahedron]"}, "shortest_distances_of_other_pairs_Å": {"Co–Co": 3.87, "Au–Au": 3.87, "Co–Au": 3.93}, "lowest_mixture_of_other_formulas": [{"formula": "CoPd8", "space_group": "I4/mmm", "share_of_atoms": 0.5, "formation_energy_eV_per_atom": -0.021, "structure_is_from": "OQMD"}, {"formula": "CoPd2", "space_group": "I4/mmm", "share_of_atoms": 0.333, "formation_energy_eV_per_atom": -0.025, "structure_is_from": "Alexandria"}, {"formula": "PdAu", "space_group": "I4_1/amd", "share_of_atoms": 0.167, "formation_energy_eV_per_atom": -0.111, "structure_is_from": "our own calculations"}], "energy_above_that_mixture_meV_per_atom": 19}, "structure": {"cell": {"a": 3.869, "c": 11.784}, "sites": [["Co", "2g", 0, 0, 0.3333], ["Pd", "1c", 0.5, 0.5, 0], ["Pd", "2e", 0, 0.5, 0.5], ["Pd", "2h", 0.5, 0.5, 0.3389], ["Pd", "4i", 0, 0.5, 0.1766], ["Au", "1a", 0, 0, 0]], "relaxed_in": "r²SCAN", "before_relaxation": {"source": "a calculated one from the Alexandria database", "space_group": "P4/mmm", "cell": {"a": 3.915, "c": 11.731}, "sites": [["Co", "2g", 0, 0, 0.3345], ["Pd", "1c", 0.5, 0.5, 0], ["Pd", "2e", 0, 0.5, 0.5], ["Pd", "2h", 0.5, 0.5, 0.3389], ["Pd", "4i", 0, 0.5, 0.1772], ["Au", "1a", 0, 0, 0]]}}, "run_times": {"relaxation_and_ground_state": ["The learned potential PET-OMat, first guess at the structure, which DFT may not use (12 atoms): 9 s on 4 vCPUs (AMD EPYC).", "r²SCAN single point, 8 runs (12 atoms): from 13 s (243 k-points, light settings) to 44 s (243 k-points, spin-polarised, light settings) on 4 vCPUs (AMD EPYC), summing to 3.3 min.", "r²SCAN single point, 11 runs (spin-polarised): from 17 s (24 atoms, 98 k-points, light settings) to 2.2 min (48 atoms, 64 k-points, light settings) on 16 vCPUs (AMD EPYC), summing to 7.4 min.", "r²SCAN relaxation, 2 runs (spin-polarised): 16 s (12 atoms, 200 k-points, 5 steps) and 42 s (24 atoms, 100 k-points, 4 steps) on 16 vCPUs (AMD EPYC).", "r²SCAN single point, 2 runs (24 atoms, 100 k-points, spin-polarised, light settings): 29 to 32 s each on 16 vCPUs (AMD EPYC).", "r²SCAN single point with band energies (12 atoms, 486 k-points, bands at 126 k-points, spin-polarised): 30 s on 16 vCPUs (AMD EPYC).", "r²SCAN single point with density of states (12 atoms, 128 k-points, 1,024-point k-mesh for the density of states, spin-polarised): 27 s on 16 vCPUs (AMD EPYC).", "r²SCAN+SOC single point with density of states (12 atoms, 128 k-points, 1,024-point k-mesh for the density of states): 69 s on 16 vCPUs (AMD EPYC).", "Together these used 3.3 vCPU-hours."]}}